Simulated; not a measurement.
{"formula": "SmNbO4", "space_group": "C2/c", "property": "relaxed structure and ground state", "method": {"name": "PBE0", "program": "our DFT code", "in_general": "The crystal is relaxed with density functional theory in our DFT code, a plane-wave PAW code, using PBE0, a hybrid functional with a quarter of exact exchange, with spin. DFT starts from a learned potential's guess (PET-MAD or PET-OMat) where that lies near the starting structure, and from the starting structure too where the guess goes far. A few collinear magnetic orders are tried wherever a moment survives, and the relaxation keeps the starting symmetry unless such an order lowers it. All this is at 0 K, for perfectly ordered crystals, without zero-point energy, spin–orbit coupling, a Hubbard U or long-range dispersion forces. Here r²SCAN relaxes each crystal first and searches its magnetic orders. PBE0 then relaxes it again on a coarser k-mesh, and its energy is corrected to the usual mesh by the change that r²SCAN shows between the two. In HSE06, where we tested it, that leaves an error of about 2 meV per atom in an insulator, and up to 20 in a metal. Where both functionals give a crystal no moments and a gap of over 0.15 eV, and r²SCAN shows that the coarser mesh displaces its structure, that is corrected in the same way.", "caveats": ["Holding 4f in the core can leave false steps in formation energy against La and Lu, which keep it in the valence. We haven't measured them in PBE0. A frozen 4f shell overstates the lanthanides' contraction. In our r²SCAN tests against measured cells, insulators' volumes were typically 2% too large with Pr or Nd and 1 to 2% too small with Dy to Tm, against 0.5% too large with Y, La or Lu.", "Our PAW files hold the 4f electrons of Sm in the core, as those of a trivalent ion, so its 4f moments and levels are left out unless a method treats that shell by name."]}, "notes": ["Sm is calculated as trivalent, with its 4f electrons held in the core, so their moment and levels are left out. Its PAW file is pslibrary's, regenerated by Quantum ESPRESSO 7.5's atomic code with an added f projector that was set by agreement with VASP.", "Holding 4f in the core can leave false steps in formation energy against La and Lu, which keep it in the valence. We haven't measured them in PBE0. A frozen 4f shell overstates the lanthanides' contraction. In our r²SCAN tests against measured cells, insulators' volumes were typically 2% too large with Pr or Nd and 1 to 2% too small with Dy to Tm, against 0.5% too large with Y, La or Lu."], "values": {"volume_Å3_per_atom": 12.88, "density_g_per_cm3": 6.6, "band_gap_eV": 6.07, "least_direct_gap_eV": 6.17, "magnetic_order_without_4f_moments": "none"}, "structure": {"cell": {"a": 7.182, "b": 11.196, "c": 5.135, "beta": 131.51}, "sites": [["Sm", "4e", 0, 0.1288, 0.25], ["Nb", "4e", 0, 0.6066, 0.25], ["O", "8f", 0.1536, 0.2927, 0.6593], ["O", "8f", 0.243, 0.467, 0.1917]], "relaxed_in": "PBE0", "starting_structure": "a calculated one from the Materials Project", "before_relaxation": {"space_group": "C2/c", "cell": {"a": 7.21, "b": 11.226, "c": 5.167, "beta": 131.41}, "sites": [["Sm", "4e", 0, 0.1289, 0.25], ["Nb", "4e", 0, 0.606, 0.25], ["O", "8f", 0.1562, 0.2908, 0.6606], ["O", "8f", 0.2443, 0.4679, 0.1991]]}}, "notes_on_the_results": {"notes": ["Relaxed SmNbO₄: space group C2/c, 12 atoms in the primitive cell, 12.88 Å³ per atom, 6.60 g/cm³", "Neighbours: Sm has 8 O at 2.38 to 2.46 Å. Nb has 6 O (2 at 1.84, 2 at 1.90 and 2 at 2.50 Å) [2 more O at 3.12 Å]. O1 has 1 Nb at 1.84 Å and 2 Sm at 2.38 and 2.44 Å. O2 has 2 Nb at 1.90 and 2.50 Å and 2 Sm at 2.40 and 2.46 Å. The shortest Nb–Nb distance is 3.51 Å, Sm–Nb 3.60 Å and Sm–Sm 3.83 Å.", "Formation energy: −3.298 eV per atom, from rhombohedral Sm (space group R-3m), bcc Nb (space group Im-3m) and O₂ molecules.", "Magnetism: no moments. Sm's 4f moment is left out, since its 4f electrons are held in the core.", "r²SCAN had relaxed the crystal to 12.94 Å³ per atom.", "Band gap (PBE0): 6.07 eV, indirect, from Γ to the zone-boundary point k = (0, 1, 0). The least direct gap is 6.17 eV, at the zone-boundary point k = (0, 1, 0). On this structure r²SCAN's gap is 4.24 eV, and its least direct gap is 4.35 eV. Here k is in the reciprocal axes of the conventional cell."]}, "run_times": {"this_calculation": ["The learned potential PET-OMat, first guess at the structure, which DFT may not use (12 atoms): 9 s on 4 vCPUs (AMD EPYC).", "Our DFT code, r²SCAN single point, 4 runs (12 atoms): from 3 s (3×3×3 k-mesh) to 9 s (256 k-points) on 4 vCPUs (AMD EPYC), summing to 27 s.", "Our DFT code, r²SCAN relaxation (12 atoms, 60 k-points, 7 steps): 9 s on 4 vCPUs (AMD EPYC).", "Our DFT code, PBE0 relaxation (12 atoms, 3×3×3 k-mesh, 5 steps): 90 s on 16 vCPUs (AMD EPYC).", "Our DFT code, r²SCAN single point with band energies (12 atoms, 60 k-points, bands at 110 k-points): 7 s on 16 vCPUs (AMD EPYC).", "Our DFT code, r²SCAN single point with band energies (12 atoms, 60 k-points, bands at 10 k-points): 4 s on 4 vCPUs (AMD EPYC).", "Our DFT code, PBE0 single point with band energies (12 atoms, 32 k-points, bands at 2 k-points): 22 s on 16 vCPUs (AMD EPYC).", "Together these used 35 vCPU-minutes."]}}